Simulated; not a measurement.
{"formula": "SmZrF7", "space_group": "P2_1", "property": "Raman spectrum", "method": {"name": "harmonic modes at Γ, from force constants, Born charges and Raman tensors by perturbation theory in r²SCAN, with Placzek's formula for a powder's areas at 532 nm and 300 K, off resonance", "program": "Our DFT code, with our own scripts for the modes, their symmetries and their areas", "known_error": "In our tests on 40 insulators, half of 110 measured Raman lines were met within 1.4%, and nine in ten within 7%; the line of largest area was the one that is measured strongest in 8 of 10 crystals (whose spectra we took from memory), and no efficiency was set against a measured one."}, "notes": ["Strongest means of largest area. Widths aren't calculated, and a narrow line may stand taller.", "Only a few kinds of bond are examined in naming a mode's motion, so it may also stretch others.", "Polar modes are given at their transverse frequencies, with only the Raman area that is scattered within about 15 cm⁻¹ of those. Their longitudinal and oblique waves scatter at other frequencies, and are left out of the lines, the total and the shares.", "Our tests of these vibrations against measurement had no crystal with a partly filled 4f shell in the core.", "Stability away from Γ wasn't calculated.", "The remaining notes are on the crystal's structure and ground state.", "Sm is calculated as trivalent, with its 4f electrons held in the core, so their moment and levels are left out. Its PAW file is pslibrary's, regenerated with an added f projector that was set by agreement with VASP.", "Sm's empty 4f level may really lie below the conduction band, and narrow the gap.", "The gap in r²SCAN is usually too narrow, unless a real 4f level lies inside it."], "caution": "Some of these results are doubtful; see the notes after them.", "values": {"lines_allowed_by_symmetry": 51, "strongest_line_cm-1": 633, "strongest_line_percent_of_area": 27, "strongest_line_efficiency_1e-9_per_cm_per_sr": 14, "total_efficiency_1e-9_per_cm_per_sr": 54, "lines": [{"frequency_cm-1": 33, "symmetry": "A", "area_percent_of_strongest": null, "kinetic_energy_and_motion": "F 97%"}, {"frequency_cm-1": 36, "symmetry": "B", "area_percent_of_strongest": null, "kinetic_energy_and_motion": "F 96%"}, {"frequency_cm-1": 58, "symmetry": "A", "area_percent_of_strongest": 5, "kinetic_energy_and_motion": "F 41%, Sm 33%, Zr 26%"}, {"frequency_cm-1": 68, "symmetry": "A", "area_percent_of_strongest": 22, "kinetic_energy_and_motion": "F 75%, Sm 21%"}, {"frequency_cm-1": 71, "symmetry": "B", "area_percent_of_strongest": "<1", "kinetic_energy_and_motion": "F 61%, Zr 24%"}, {"frequency_cm-1": 80, "symmetry": "B", "area_percent_of_strongest": "<1", "kinetic_energy_and_motion": "F 94%"}, {"frequency_cm-1": 108, "symmetry": "A", "area_percent_of_strongest": 4, "kinetic_energy_and_motion": "F 64%, Sm 20%, Zr 16%"}, {"frequency_cm-1": 111, "symmetry": "A", "area_percent_of_strongest": 3, "kinetic_energy_and_motion": "F 86%"}, {"frequency_cm-1": 127, "symmetry": "B", "area_percent_of_strongest": 3, "kinetic_energy_and_motion": "F 84%"}, {"frequency_cm-1": 131, "symmetry": "A", "area_percent_of_strongest": 3, "kinetic_energy_and_motion": "F 66%, Sm 22%"}, {"frequency_cm-1": 134, "symmetry": "B", "area_percent_of_strongest": 2, "kinetic_energy_and_motion": "F 65%, Sm 29%"}, {"frequency_cm-1": 139, "symmetry": "A", "area_percent_of_strongest": 4, "kinetic_energy_and_motion": "F 96%"}, {"frequency_cm-1": 146, "symmetry": "B", "area_percent_of_strongest": "<1", "kinetic_energy_and_motion": "F 87%"}, {"frequency_cm-1": 151, "symmetry": "A", "area_percent_of_strongest": 3, "kinetic_energy_and_motion": "F 76%, Sm 16%"}, {"frequency_cm-1": 155, "symmetry": "B", "area_percent_of_strongest": 1, "kinetic_energy_and_motion": "F 76%"}, {"frequency_cm-1": 156, "symmetry": "A", "area_percent_of_strongest": 4, "kinetic_energy_and_motion": "F 55%, Sm 26%, Zr 19%"}, {"frequency_cm-1": 163, "symmetry": "A", "area_percent_of_strongest": 3, "kinetic_energy_and_motion": "F 96%"}, {"frequency_cm-1": 163, "symmetry": "B", "area_percent_of_strongest": 1, "kinetic_energy_and_motion": "F 70%, Sm 21%"}, {"frequency_cm-1": 168, "symmetry": "B", "area_percent_of_strongest": 2, "kinetic_energy_and_motion": "F 77%, Sm 22%"}, {"frequency_cm-1": 172, "symmetry": "A", "area_percent_of_strongest": 5, "kinetic_energy_and_motion": "F 80%"}, {"frequency_cm-1": 173, "symmetry": "B", "area_percent_of_strongest": 2, "kinetic_energy_and_motion": "F 72%, Sm 20%"}, {"frequency_cm-1": 180, "symmetry": "A", "area_percent_of_strongest": 6, "kinetic_energy_and_motion": "F 81%, Zr 18%"}, {"frequency_cm-1": 188, "symmetry": "A", "area_percent_of_strongest": 13, "kinetic_energy_and_motion": "F 74%, Sm 25%"}, {"frequency_cm-1": 192, "symmetry": "B", "area_percent_of_strongest": 3, "kinetic_energy_and_motion": "F 78%, Sm 22%"}, {"frequency_cm-1": 203, "symmetry": "B", "area_percent_of_strongest": 5, "kinetic_energy_and_motion": "F 95%"}, {"frequency_cm-1": 220, "symmetry": "A", "area_percent_of_strongest": 16, "kinetic_energy_and_motion": "F 79%"}, {"frequency_cm-1": 227, "symmetry": "B", "area_percent_of_strongest": 2, "kinetic_energy_and_motion": "F 70%, Zr 26%"}, {"frequency_cm-1": 237, "symmetry": "A", "area_percent_of_strongest": 6, "kinetic_energy_and_motion": "F 65%, Zr 28%"}, {"frequency_cm-1": 242, "symmetry": "B", "area_percent_of_strongest": 7, "kinetic_energy_and_motion": "F 61%, Zr 22%, Sm 17%"}, {"frequency_cm-1": 246, "symmetry": "B", "area_percent_of_strongest": 5, "kinetic_energy_and_motion": "F 63%, Zr 21%, Sm 15%"}, {"frequency_cm-1": 254, "symmetry": "A", "area_percent_of_strongest": 12, "kinetic_energy_and_motion": "F 70%, Sm 18%"}, {"frequency_cm-1": 256, "symmetry": "B", "area_percent_of_strongest": "<1", "kinetic_energy_and_motion": "F 79%"}, {"frequency_cm-1": 268, "symmetry": "A", "area_percent_of_strongest": 40, "kinetic_energy_and_motion": "F 80%"}, {"frequency_cm-1": 271, "symmetry": "B", "area_percent_of_strongest": 23, "kinetic_energy_and_motion": "F 77%"}, {"frequency_cm-1": 276, "symmetry": "A", "area_percent_of_strongest": 11, "kinetic_energy_and_motion": "F 95%"}, {"frequency_cm-1": 290, "symmetry": "A", "area_percent_of_strongest": 4, "kinetic_energy_and_motion": "F 69%, Sm 19%"}, {"frequency_cm-1": 296, "symmetry": "B", "area_percent_of_strongest": "<1", "kinetic_energy_and_motion": "F 99%"}, {"frequency_cm-1": 414, "symmetry": "A", "area_percent_of_strongest": 4, "kinetic_energy_and_motion": "F 96%"}, {"frequency_cm-1": 440, "symmetry": "B", "area_percent_of_strongest": "<1", "kinetic_energy_and_motion": "F 96%"}, {"frequency_cm-1": 464, "symmetry": "A", "area_percent_of_strongest": 11, "kinetic_energy_and_motion": "F 94%; stretches Zr–F"}, {"frequency_cm-1": 470, "symmetry": "A", "area_percent_of_strongest": 4, "kinetic_energy_and_motion": "F 85%; stretches Zr–F"}, {"frequency_cm-1": 471, "symmetry": "B", "area_percent_of_strongest": 5, "kinetic_energy_and_motion": "F 78%, Zr 22%; stretches Zr–F"}, {"frequency_cm-1": 476, "symmetry": "B", "area_percent_of_strongest": 10, "kinetic_energy_and_motion": "F 95%; stretches Zr–F"}, {"frequency_cm-1": 479, "symmetry": "A", "area_percent_of_strongest": 4, "kinetic_energy_and_motion": "F 93%; stretches Zr–F"}, {"frequency_cm-1": 484, "symmetry": "B", "area_percent_of_strongest": 4, "kinetic_energy_and_motion": "F 82%, Zr 18%; stretches Zr–F"}, {"frequency_cm-1": 490, "symmetry": "A", "area_percent_of_strongest": 6, "kinetic_energy_and_motion": "F 81%, Zr 19%; stretches Zr–F"}, {"frequency_cm-1": 493, "symmetry": "B", "area_percent_of_strongest": 2, "kinetic_energy_and_motion": "F 77%, Zr 23%; stretches Zr–F"}, {"frequency_cm-1": 506, "symmetry": "A", "area_percent_of_strongest": 2, "kinetic_energy_and_motion": "F 71%, Zr 29%; stretches Zr–F"}, {"frequency_cm-1": 580, "symmetry": "B", "area_percent_of_strongest": "<1", "kinetic_energy_and_motion": "F 99%; stretches Zr–F"}, {"frequency_cm-1": 616, "symmetry": "B", "area_percent_of_strongest": 2, "kinetic_energy_and_motion": "F 100%; stretches Zr–F"}, {"frequency_cm-1": 633, "symmetry": "A", "area_percent_of_strongest": 100, "kinetic_energy_and_motion": "F 100%; stretches Zr–F"}], "optical_modes_by_where_symmetry_allows_them": {"Raman and infrared": "26A + 25B"}, "mean_electronic_permittivity": 2.22}, "structure": {"cell": {"a": 6.164, "b": 5.81, "c": 8.331, "beta": 102.7}, "sites": [["Sm", "2a", 0.155, 0, 0.1873], ["Zr", "2a", 0.3128, 0.9908, 0.7249], ["F", "2a", 0.0666, 0.2231, 0.711], ["F", "2a", 0.0526, 0.3098, 0.0247], ["F", "2a", 0.1014, 0.7215, 0.7088], ["F", "2a", 0.2637, -0.0015, 0.4786], ["F", "2a", 0.3579, 0.9856, 0.9715], ["F", "2a", 0.4484, 0.2519, 0.2676], ["F", "2a", 0.4418, 0.728, 0.2551]], "relaxed_in": "r²SCAN", "starting_structure": "a measured one from the Crystallography Open Database"}, "ground_state": {"method": "r²SCAN", "program": "our DFT code", "energy_above_hull_meV_per_atom": 27, "magnetic_order_without_4f_moments": "none"}, "notes_on_the_results": {"notes": ["Its lines under 50 cm⁻¹ aren't counted among the strongest, in the shares or in the efficiencies. They lie close to the laser's own line, and their areas go nearly as the inverse square of an unsure frequency. As calculated, and in percent of the strongest line above 50 cm⁻¹, those areas are 2 at 33 and under 1 at 36 cm⁻¹.", "In the vibration at 633 cm⁻¹, with the largest move of an atom taken as 0.1 Å, the first-order changes of length include +0.08 to +0.10 Å for Zr–F (2.01 to 2.03 Å long) and −0.10 to 0.00 Å for Sm–F (2.23 to 2.41 Å long, and changing most at 2.31).", "For the three strongest lines above 50 cm⁻¹, the sites with at least 15% of the kinetic energy are: F6 (23%), F4 (20%) and F7 (15%) in the A line at 633 cm⁻¹; F4 (24%), F6 (15%) and F1 (15%) in the A line at 268 cm⁻¹; F3 (22%), F1 (19%) and F4 (17%) in the B line at 271 cm⁻¹. An element's sites are numbered in the structure's order.", "The remaining notes are on the crystal's structure and ground state.", "Another structure of this formula, one from the Materials Project in space group P2_1/c, lies 5 meV per atom below the crystal."]}, "run_times": {"this_property": ["Our DFT code, r²SCAN DFPT Γ-point phonons, permittivity and Born charges with their ground state (18 atoms, 36 k-points): 78 s on one H100 GPU.", "Our DFT code, r²SCAN DFPT Raman tensors and χ⁽²⁾ with their ground state (18 atoms, 18 k-points, 32-point k-mesh for the field's response in a reduced basis): 9.5 min on 16 vCPUs (Intel Xeon).", "Together these used 2.5 vCPU-hours and 78 s of an H100."]}}